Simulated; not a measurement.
{"material": "AlN with Sc on 33.3% of the cation sites, as a (0001) film at -2% biaxial strain", "wanted": "its permittivity, stiffness and piezoelectric constants", "series": ["AlN with n Sc on cation sites, in a cell of 48 formula units, as a film at -2% strain: the number n changes", "AlN with 16 Sc on cation sites, in a cell of 48 formula units, as a film: the strain changes", "AlN with 16 X on cation sites, in a cell of 48 formula units, as a film at -2% strain: the element X changes"], "method": "Plane-wave PAW DFT in our DFT code, at 0 K, in a neutral periodic cell of 48 formula units, Al32Sc16N48, with a smooth cutoff centred at 570 eV (510 in HSE06). Structures were searched with the learned potential PET-MAD, and relaxed on the forces of r²SCAN+rVV10. The cations are in one fixed quasi-random arrangement. The film is a bulk cell with no surfaces, whose plane is held at this strain from the same composition's stress-free wurtzite phase (positive is tensile). Its height is free. Values in r²SCAN, PBEsol and LDA are each relaxed again in that functional, on its own lattice. Gaps are between the last filled and the first empty level on four k-points that include Γ, after a search for lower electronic states, and HSE06's are on the r²SCAN+rVV10 structures. Optical permittivities and Born charges are by perturbation theory, on k-points that our DFT code refines. The ions' harmonic response, the stiffness and the Berry phases are by finite differences on the k-point (¼, ¼, ¼).", "definitions": "Permittivities are relative and at fixed strain, stiffnesses are at fixed field, and piezoelectric constants are the proper ones. All are those of one domain, with no part from moving walls, hopping defects or a change of phase. Axis 3 is c, from a cation to the anion that it bonds along c, and the tensors are averaged about it. d33f = e33/C33 and e31f = e31 − e33·C13/C33 are a clamped film's, kt² = e33²/(e33² + ε₀·ε33·C33), and the sound speed is the longitudinal one at open circuit. Stiffnesses are the slopes of the stress in the strained state, and C13 is that of σ3. The effective polar frequency is that at which one vibration with all the Born charges' strength would give the ions' part of the permittivity. The shifts are means along axis 3, for a field or a strain along it, and linearity is tested only there. Coordinations are Hoppe's effective ones.", "known_errors": ["Mean errors of r²SCAN+rVV10 against measurements at room temperature, with marks that were set beforehand: undoped wurtzites' stiffness, 5% on 15 values (mark 10%); undoped wurtzites' piezoelectric constants, 17% on 6 values (mark 20%); undoped wurtzites' static permittivity, 8% on 5 values (mark 15%); AlScN's stiffness, 5% on 14 values (mark 10%) and 8% on 6 changes with doping (mark 50%); AlScN's piezoelectric constants e, 10% on 11 values (mark 20%) and 22% on 2 changes with doping (mark 50%); AlScN's piezoelectric constants d, 13% on 7 values (mark 30%); d33 in wurtzite alloys other than AlScN, 57% on 4 values (mark 30%), which misses; their gain in d33, 37% on 6 changes with doping (mark 50%); AlN alloys' coupling, 36% on 7 values (mark 30%) and 65% on 2 changes with doping (mark 50%), which misses; AlN alloys' sound speed, 6% on 5 values (mark 7%) and 20% on 3 changes with doping (mark 50%); AlN alloys' static permittivity, 19% on 8 values (mark 20%); wurtzites' optical permittivity, 12% on 11 values (mark 10%) and 37% on 5 changes with doping (mark 50%), which misses.", "For AlN and its alloys alone, the sizes were off by these amounts: static permittivity −35 to +15% (9 values); constants e −13 to +24% (14 values); constants d −22 to +28% (9 values); coupling −4 to +94% (7 values); stiffness −16 to +14% (19 values); optical permittivity −6 to −3% (3 values).", "Most alloys' measured values are films' or resonators', and laboratories differ by up to about half, so that error may not all be the method's. Strained films, GaN's piezoelectric constants and hosts other than AlN, GaN and ZnO weren't checked against measurements.", "Against denser k-meshes, in three alloys, the semilocal permittivities, stiffnesses and e33 moved by 0.2% at most, and the shears' e by under 2%.", "In 8 polar cells VASP, along our DFT code's patterns of shifts, differed on average by 12.6% in the ions' part of ε33, 1.2% in e33 and 0.3% in C33.", "In 12 nitride alloys, the standard deviation between two or three quasi-random arrangements was 0 to 8% in e33, 1 to 12% in d33f and 0 to 5% in ε33."], "phases": {"wurtzite": {"static_permittivity_33": {"r²SCAN+rVV10": 11.62, "r²SCAN": 11.63, "PBEsol": 12.4, "LDA": 12.21}, "static_permittivity_11": {"r²SCAN+rVV10": 9.23, "r²SCAN": 9.26, "PBEsol": 9.8, "LDA": 9.62}, "optical_permittivity_33": {"r²SCAN+rVV10": 5.16, "r²SCAN": 5.14, "PBEsol": 5.64, "LDA": 5.59}, "optical_permittivity_11": {"r²SCAN+rVV10": 4.95, "r²SCAN": 4.93, "PBEsol": 5.38, "LDA": 5.34}, "e33_C_per_m2": {"r²SCAN+rVV10": 1.81, "r²SCAN": 1.73, "PBEsol": 1.9, "LDA": 2.04}, "e31_C_per_m2": {"r²SCAN+rVV10": -0.78, "r²SCAN": -0.75, "PBEsol": -0.79, "LDA": -0.82}, "e15_C_per_m2": {"r²SCAN+rVV10": -0.4, "r²SCAN": -0.38, "PBEsol": -0.39, "LDA": -0.41}, "d33f_pm_per_V": {"r²SCAN+rVV10": 6.85, "r²SCAN": 6.45, "PBEsol": 7.88, "LDA": 8.3}, "e31f_C_per_m2": {"r²SCAN+rVV10": -1.72, "r²SCAN": -1.63, "PBEsol": -1.86, "LDA": -2.02}, "thickness_coupling_kt2_percent": {"r²SCAN+rVV10": 10.8, "r²SCAN": 9.7, "PBEsol": 12.0, "LDA": 13.5}, "C33_GPa": {"r²SCAN+rVV10": 265, "r²SCAN": 268, "PBEsol": 241, "LDA": 246}, "C11_GPa": {"r²SCAN+rVV10": 331, "r²SCAN": 331, "PBEsol": 311, "LDA": 325}, "C12_GPa": {"r²SCAN+rVV10": 164, "r²SCAN": 161, "PBEsol": 159, "LDA": 169}, "C13_GPa": {"r²SCAN+rVV10": 138, "r²SCAN": 135, "PBEsol": 136, "LDA": 145}, "C44_GPa": {"r²SCAN+rVV10": 87, "r²SCAN": 88, "PBEsol": 82, "LDA": 85}, "sound_speed_along_c_km_per_s": {"r²SCAN+rVV10": 9.27, "r²SCAN": 9.29, "PBEsol": 8.93, "LDA": 8.98}, "gap_eV": {"r²SCAN+rVV10": 3.93, "r²SCAN": 3.96, "PBEsol": 3.48, "LDA": 3.45, "HSE06": 4.85}, "lattice_constants_A": {"r²SCAN+rVV10": [3.196, 5.115], "r²SCAN": [3.198, 5.128], "PBEsol": [3.203, 5.105], "LDA": [3.181, 5.054]}, "what_explains_them_in_r²SCAN+rVV10": {"c_over_a": 1.6, "mean_u": 0.3844, "least_and_most_buckling_of_a_column_A": [0.41, 0.69], "volume_per_cation_site_A3": 22.63, "density_g_per_cm3": 3.448, "by_element": {"Al": {"coordination": 4.0, "bond_A": 1.893, "bader_charge_e": 2.5, "born_charge_11_33_e": [2.62, 2.74], "shift_against_N_pm_per_MV_per_cm": 0.23, "shift_against_N_pm_per_percent_of_strain": 0.76}, "Sc": {"coordination": 4.0, "bond_A": 2.057, "bader_charge_e": 1.87, "born_charge_11_33_e": [3.03, 3.17], "shift_against_N_pm_per_MV_per_cm": 0.36, "shift_against_N_pm_per_percent_of_strain": 2.05}, "N": {"coordination": 3.8, "bond_A": 1.931, "bader_charge_e": -2.29, "born_charge_11_33_e": [-2.76, -2.88]}}, "mean_stress_in_the_plane_GPa": -6.4, "effective_polar_frequency_11_33_per_cm": [631, 537], "ions'_part_of_the_permittivity_33": {"linear": 6.46, "between fields of ±1 MV/cm": 6.45}, "with_the_ions_clamped": {"e33_C_per_m2": -0.65, "C33_GPa": 393}, "ions'_part_of_e33_C_per_m2": {"linear": 2.46, "between strains of ±0.5%": 2.46}}}}, "changes": {"from": "AlN with Sc on 33.3% of the cation sites, as a (0001) film at 0% biaxial strain", "the wurtzite phase's static permittivity along c": {"r²SCAN+rVV10": -1.31, "r²SCAN": -1.26, "PBEsol": -1.51, "LDA": -1.56, "methods_agree_on_the_sign": "yes"}, "the wurtzite phase's e33, in C/m²": {"r²SCAN+rVV10": -0.71, "r²SCAN": -0.69, "PBEsol": -0.79, "LDA": -0.82, "methods_agree_on_the_sign": "yes"}, "the wurtzite phase's d33 with its plane clamped, in pm/V": {"r²SCAN+rVV10": -5.21, "r²SCAN": -4.9, "PBEsol": -6.67, "LDA": -7.05, "methods_agree_on_the_sign": "yes"}, "the wurtzite phase's thickness coupling kt², in %": {"r²SCAN+rVV10": -10.2, "r²SCAN": -9.7, "PBEsol": -12.1, "LDA": -13.0, "methods_agree_on_the_sign": "yes"}, "the wurtzite phase's C33, in GPa": {"r²SCAN+rVV10": 56, "r²SCAN": 55, "PBEsol": 56, "LDA": 59, "methods_agree_on_the_sign": "yes"}}, "r²SCAN+rVV10_structure_of_the_wurtzite_phase": {"cell_A": [[9.589, 0.0, 0.0], [0.0, 11.072, 0.0], [0.0, 0.0, 10.229]], "fractional_positions": {"Al": "0.9987 0.0096 0.9993; 0.1657 0.2449 0.9998; 0.9976 0.1608 0.2495; 0.9938 0.0069 0.5028; 0.1547 0.2528 0.5017; 0.9950 0.1690 0.7510; 0.1621 0.4134 0.7519; 0.9938 0.6714 0.2592; 0.1582 0.9244 0.2563; 0.9916 0.4967 0.5096; 0.9943 0.6680 0.7449; 0.1596 0.9204 0.7495; 0.3324 0.1684 0.2598; 0.5063 0.4091 0.2560; 0.5097 0.2491 0.4964; 0.3368 0.4951 0.0059; 0.5025 0.7471 0.9970; 0.5092 0.9199 0.2580; 0.5122 0.7506 0.5053; 0.5057 0.9129 0.7445; 0.8324 0.2470 0.9966; 0.6708 0.1616 0.2580; 0.6743 0.9984 0.5025; 0.8330 0.2485 0.5044; 0.6735 0.1636 0.7449; 0.8317 0.4135 0.7487; 0.6612 0.4987 0.9968; 0.8373 0.9207 0.2575; 0.6753 0.5011 0.5057; 0.8308 0.7514 0.5054; 0.6727 0.6683 0.7485; 0.8383 0.9206 0.7455", "Sc": "0.1606 0.4110 0.2441; 0.9962 0.4960 0.9863; 0.1575 0.7550 0.0031; 0.1601 0.7535 0.4943; 0.3340 0.9970 0.0066; 0.5029 0.2527 0.0053; 0.3370 0.0001 0.4862; 0.3302 0.1640 0.7390; 0.5056 0.4160 0.7442; 0.3382 0.6713 0.2403; 0.3337 0.4954 0.4917; 0.3333 0.6695 0.7533; 0.6697 0.9995 0.9969; 0.8307 0.4124 0.2505; 0.8307 0.7545 0.9948; 0.6683 0.6684 0.2506", "N": "0.9975 0.0013 0.1881; 0.1649 0.2317 0.1864; 0.9944 0.1680 0.4379; 0.1465 0.4137 0.4450; 0.9993 0.0068 0.6884; 0.1486 0.2550 0.6866; 0.9991 0.1722 0.9386; 0.1800 0.4073 0.9428; 0.9951 0.5158 0.1870; 0.1532 0.7601 0.2108; 0.9826 0.6572 0.4453; 0.1487 0.9294 0.4376; 0.9976 0.4995 0.7007; 0.1528 0.7571 0.6991; 0.9961 0.6666 0.9258; 0.1548 0.9287 0.9351; 0.3361 0.0002 0.2206; 0.5032 0.2431 0.2107; 0.3302 0.1864 0.4477; 0.5209 0.4120 0.4429; 0.3334 0.9829 0.6914; 0.5147 0.2406 0.6809; 0.3273 0.1688 0.9413; 0.4978 0.4254 0.9436; 0.3456 0.4877 0.1957; 0.5068 0.7687 0.1791; 0.3487 0.6757 0.4452; 0.5213 0.9096 0.4414; 0.3200 0.4943 0.6918; 0.5154 0.7518 0.6885; 0.3374 0.6605 0.9633; 0.5008 0.9033 0.9282; 0.6710 0.0008 0.2031; 0.8332 0.2354 0.1841; 0.6725 0.1625 0.4440; 0.8326 0.4125 0.4549; 0.6707 0.9990 0.6906; 0.8337 0.2492 0.6901; 0.6751 0.1706 0.9287; 0.8155 0.4076 0.9362; 0.6557 0.4932 0.1819; 0.8431 0.7612 0.1981; 0.6712 0.6646 0.4529; 0.8370 0.9168 0.4460; 0.6823 0.5080 0.6889; 0.8338 0.7549 0.6934; 0.6570 0.6592 0.9359; 0.8475 0.9273 0.9288"}}, "run_times": ["one phase's search with PET-MAD, and its r²SCAN+rVV10 relaxations in our DFT code (96 atoms): 167 s on 4 vCPUs (AMD EPYC).", "one phase's search with PET-MAD, and its r²SCAN+rVV10 relaxations in our DFT code (96 atoms): 138 s on 8 vCPUs (AMD EPYC).", "one phase's r²SCAN+rVV10 relaxations in our DFT code as a clamped film, with starts and steps from PET-MAD (96 atoms): 154 s on 4 vCPUs (AMD EPYC).", "r²SCAN+rVV10 relaxations and responses to fields and strains, for 1 phase, in our DFT code (96 atoms): 876 s on 8 vCPUs (AMD EPYC).", "the phases relaxed again in r²SCAN, in our DFT code, with steps from PET-MAD (96 atoms): 141 s on 4 vCPUs (Intel Xeon).", "r²SCAN relaxations and responses to fields and strains, for 1 phase, in our DFT code (96 atoms): 539 s on 8 vCPUs (AMD EPYC).", "the phases relaxed again in PBEsol, in our DFT code, with steps from PET-MAD (96 atoms): 123 s on 4 vCPUs (Intel Xeon).", "PBEsol relaxations and responses to fields and strains, for 1 phase, in our DFT code (96 atoms): 418 s on 8 vCPUs (AMD EPYC).", "the phases relaxed again in LDA, in our DFT code, with steps from PET-MAD (96 atoms): 78 s on 4 vCPUs (AMD EPYC).", "LDA relaxations and responses to fields and strains, for 1 phase, in our DFT code (96 atoms): 297 s on 8 vCPUs (AMD EPYC).", "HSE06 single points in our DFT code, with a search for lower electronic states (96 atoms): 13 s on one H200."]}